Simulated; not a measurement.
{"formula": "Sr3MoO6", "space_group": "C2/m", "property": "Bader charges", "method": {"name": "r²SCAN, with Bader's analysis of the density", "program": "our DFT code", "known_error": "In our tests on over 100 crystals, our DFT code's and VASP's mean charges of an element differed by 0.01 e in the median, and by about 0.3 e at most, in perchlorates, where our DFT code's match a calculation with all the electrons."}, "notes": ["A Bader charge is not an oxidation state: in a salt it's usually smaller, and in an alloy it also counts how the atoms share the space.", "Our own script averages the atoms' charges, and gives any maximum of the density on a bond between two like atoms of a non-metal or metalloid to those atoms.", "The remaining notes are on the crystal's structure and ground state.", "The gap in r²SCAN is typically 20 to 30% too narrow, by our tests."], "structure": {"cell": {"a": 10.072, "b": 5.887, "c": 5.981, "beta": 123.44}, "sites": [["Sr", "2a", 0, 0, 0], ["Sr", "4i", 0.2442, 0, 0.7227], ["Mo", "2d", 0, 0.5, 0.5], ["O", "4i", 0.2882, 0, 0.1796], ["O", "8j", 0.064, 0.271, 0.3481]], "relaxed_in": "r²SCAN", "starting_structure": "a calculated one from the Alexandria database"}, "values": {"mean_charges_e": {"Sr": 1.62, "Mo": 2.9, "O": -1.29}, "mean_basin_volumes_Å3": {"Sr": 16.9, "Mo": 8.4, "O": 14.8}}, "ground_state": {"method": "r²SCAN", "program": "our DFT code", "energy_above_hull_meV_per_atom": 32, "magnetic_order": "none"}, "notes_on_the_results": {"notes": ["The remaining notes are on the crystal's structure and ground state.", "The crystal lies 32 meV per atom above another structure of this formula, one built by analogy with a form of Sr₃WO₆, in space group P1."]}, "run_times": {"this_property": ["Our DFT code, r²SCAN single point with Bader charges (10 atoms, 294 k-points): 19 s on 4 vCPUs (AMD EPYC)."]}}